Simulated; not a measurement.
{"formula": "SrPt2GeSb", "space_group": "P2_1/m", "property": "plasma frequency and Fermi velocity", "method": {"name": "r²SCAN", "program": "The DFT code and BoltzTraP2 26.3.1", "known_error": "In our tests on 28 metals, its plasma frequencies missed the measured ones by 13% in the median and were mostly too high, most of all in the magnets Fe and FeSn, at 1.7 and 2.6 times the measured."}, "notes": ["BoltzTraP2 interpolated the bands from 1901 irreducible k-points. The sums over the Fermi surface are at 300 K, without spin–orbit coupling. The plasma frequency is Drude's, unscreened. All electrons are taken to have one mean free path λ, which isn't calculated. Correlations that make electrons heavier are left out."], "structure": {"cell": {"a": 4.587, "b": 4.54, "c": 10.332, "beta": 91.96}, "sites": [["Sr", "2e", 0.2386, 0.25, 0.2608], ["Pt", "2e", 0.2593, 0.25, 0.6075], ["Pt", "2e", 0.8027, 0.25, 0.0035], ["Ge", "2e", 0.7522, 0.25, 0.4998], ["Sb", "2e", 0.2895, 0.25, 0.8672]], "relaxed_in": "r²SCAN", "starting_structure": "a calculated one from the Open Quantum Materials Database"}, "values": {"plasma_frequency_eV": 4.6, "rms_fermi_velocity_1e5_m_per_s": 6.61, "resistivity_times_mean_free_path_1e-16_ohm_m2": 16.1, "lowest_plasma_frequency_eV": 3.1, "highest_plasma_frequency_eV": 5.25, "resistivity_times_mean_free_path_along_best_axis_1e-16_ohm_m2": 12.7, "resistivity_times_mean_free_path_along_worst_axis_1e-16_ohm_m2": 34.0}, "ground_state": {"method": "r²SCAN", "program": "dft", "energy_above_hull_meV_per_atom": 0, "magnetic_order": "none"}, "notes_on_the_results": {"notes": ["The plasma frequency is 5.25 eV along b, 5.13 at 6° from a and 3.10 at 6° from the normal to the ab plane, with a root mean square of 4.60. On their own k-mesh, these sums have 0.40 states per eV and atom at the Fermi level.", "The resistivity times λ is 12.7 × 10⁻¹⁶ Ω m² along b, 12.9 at 7° from a and 34.0 at 7° from the normal to the ab plane, with a harmonic mean of 16.1."]}, "run_times": {"this_property": ["r²SCAN single point with band energies, 8 runs (10 atoms, 210 k-points): from 11 s (bands at 270 k-points) to 29 s (bands at 950 k-points) on 16 vCPUs (AMD EPYC), summing to 3.0 min.", "BoltzTraP2, band interpolation and Boltzmann transport, 4 runs (10 atoms, 6 bands): from 3 s (105 irreducible k-points) to 14 s (1,901 irreducible k-points) on 4 vCPUs (AMD EPYC), summing to 27 s.", "Together these used 51 vCPU-minutes."]}}